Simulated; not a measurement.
{"formula": "Y2Co2Si2C", "space_group": "C2/m", "property": "Bader charges", "method": {"name": "r²SCAN, with Bader's analysis of the density", "program": "our DFT code", "known_error": "In our tests on over 100 crystals, our DFT code's and VASP's mean charges of an element differed by 0.01 e in the median, and by about 0.3 e at most, in perchlorates, where our DFT code's match a calculation with all the electrons."}, "notes": ["A Bader charge is not an oxidation state: in a salt it's usually smaller, and in an alloy it also counts how the atoms share the space.", "Our own script averages the atoms' charges, and gives any maximum of the density on a bond between two like atoms of a non-metal or metalloid to those atoms.", "Electrons between the atoms, as in an electride, count as an atom's unless the density has a maximum there.", "The remaining notes are on the crystal's structure and ground state.", "r²SCAN can give a metal moments that are too large, or that the real one lacks, and can choose the wrong order."], "structure": {"cell": {"a": 10.583, "b": 3.884, "c": 6.789, "beta": 129.98}, "sites": [["Y", "4i", 0.438, 0, 0.703], ["Co", "4i", 0.1983, 0, 0.089], ["Si", "4i", 0.158, 0, 0.7091], ["C", "2a", 0, 0, 0]], "relaxed_in": "r²SCAN", "starting_structure": "a calculated one from the Open Quantum Materials Database"}, "values": {"mean_charges_e": {"Y": 1.7, "Co": -0.36, "Si": -0.66, "C": -1.37}, "mean_basin_volumes_Å3": {"Y": 14.5, "Co": 13.6, "Si": 18.9, "C": 12.8}}, "ground_state": {"method": "r²SCAN", "program": "our DFT code", "energy_above_hull_meV_per_atom": 0, "magnetic_order": "antiferromagnetic"}, "run_times": {"this_property": ["Our DFT code, r²SCAN single point with Bader charges (14 atoms, 576 k-points, spin-polarised): 39 s on 16 vCPUs (AMD EPYC)."]}}